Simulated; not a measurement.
{"material": "amorphous La₀.₇B₀.₃O₁.₅ on GaN", "family": "amorphous insulators on GaN and silicon carbide", "design": {"channel": "GaN", "host": "La", "guest": "B", "share": 0.3, "nitrogen": 0}, "what": "one periodic stack of amorphous La₀.₇B₀.₃O₁.₅ and GaN(0001), with two interfaces", "formula": "Ga120La28B12H18N120O69", "method": "Quenched from the melt with the learned potential PET-MAD, and partly relaxed in r²SCAN with the channel's inner planes held. The barriers use this stack's line-up, HSE06 edges for the channel, and dielectric-dependent PBE0 edges for the vibrating glass. The channel is two mirrored halves, whose backs are capped with hydrogen and face each other across a gap.", "check_against_measurements": {"summary": "Barriers for holes were compared with 18 photoemission values from three groups, mostly of simple oxides on GaN. A change of insulator within one group's values was 0.63 eV off, against 1.03 eV for predicting no change, but among the metal oxides alone it was hardly better than predicting no change. Barriers for electrons failed the same check (1.6 eV off, no better than no change), and oxynitrides, the interface's own dipole and the other properties are unchecked.", "properties": {"barrier for holes": {"bar": "missed, with an error in a change of 0.63 eV, where 0.5 was allowed and predicting no change gives 1.03", "least_change_taken_as_resolved": "0.65 eV"}}, "failed": {"barrier for electrons": "an error in a change of 1.63 eV, against a bar of 0.50 and 1.60 for predicting no change"}}, "known_limit": "Against 12 measured cases on GaN and SiC, ten of this method's conduction edges were within about 0.8 eV, as often high as low. MgO's was about 3 eV too low, and that of an oxide of Al and Ti 1.5 eV too high. So a change in the barrier for electrons between insulators was no better than predicting none.", "caveats": ["By our own rule, a cell is partly crystallised if its cations' strongest Bragg peak is over half a perfect crystal's. Glassy ones have 0.15 to 0.4 of it, and some lie between.", "The hybrid's gaps of these glasses can miss those of real films by about 2 eV either way. Silica's is 9.9 eV against a measured 8.9 (Afanas'ev and Stesmans, 2000), and MgO's barriers on GaN are 2.3 eV for holes and 0.1 for electrons, against a measured 1.2 and 2.8 (Supardan and colleagues, 2019)."], "against_photoemission": "This very pair wasn't compared. In the check's La₂O₃ on GaN, the barrier for holes is 0.97 eV below one group's measured value. This design may miss by another amount.", "quench_ps": 13.8, "partly_crystallised": false, "strongest_bragg_peak_of_the_cations": 0.246, "barriers_ev": {"electrons": 1.564, "holes": 1.285}, "r2scan_gap_at_one_k_point_ev": 2.298, "largest_force_left_ev_angstrom": 0.126, "structure_from_learned_potential": {"lattice_angstrom": [[9.567, 5.524, 0.0], [-9.567, 5.524, 0.0], [0.0, 0.0, 45.99]], "sites_fractional": [["Ga", 0.9985, 0.4948, 0.6071], ["Ga", 0.1688, 0.8316, 0.6122], ["Ga", 0.0077, 0.9991, 0.6093], ["Ga", 0.1602, 0.329, 0.6088], ["Ga", 0.3261, 0.656, 0.6119], ["Ga", 0.3361, 0.1717, 0.6065], ["Ga", 0.4984, 0.4974, 0.6088], ["Ga", 0.6685, 0.8354, 0.6113], ["Ga", 0.5035, 0.005, 0.61], ["Ga", 0.6631, 0.3349, 0.6105], ["Ga", 0.8377, 0.6645, 0.6107], ["Ga", 0.8343, 0.1719, 0.6099], ["N", 0.1665, 0.6655, 0.5965], ["N", 0.3332, 0.9997, 0.5968], ["N", 0.168, 0.1682, 0.5947], ["N", 0.331, 0.4953, 0.5962], ["N", 0.4969, 0.8304, 0.5981], ["N", 0.5031, 0.3364, 0.5939], ["N", 0.6687, 0.6674, 0.5976], ["N", 0.8364, 0.0024, 0.5978], ["N", 0.6683, 0.1709, 0.5961], ["N", 0.8311, 0.4967, 0.596], ["N", 0.0025, 0.8298, 0.5962], ["N", 0.9979, 0.3303, 0.5936], ["Ga", 0.1674, 0.6673, 0.5539], ["Ga", 0.3329, 0.999, 0.5538], ["Ga", 0.1665, 0.1672, 0.5528], ["Ga", 0.3329, 0.4996, 0.5536], ["Ga", 0.4994, 0.8325, 0.5546], ["Ga", 0.5011, 0.3341, 0.5524], ["Ga", 0.6674, 0.667, 0.5542], ["Ga", 0.8338, 0.0006, 0.5543], ["Ga", 0.6672, 0.1678, 0.5536], ["Ga", 0.8324, 0.4994, 0.5535], ["Ga", 0.0007, 0.8325, 0.5538], ["Ga", 0.9996, 0.3326, 0.5524], ["N", 0.0, 0.5, 0.5397], ["N", 0.1667, 0.8333, 0.5397], ["N", 0.0, 0.0, 0.5397], ["N", 0.1667, 0.3333, 0.5397], ["N", 0.3333, 0.6667, 0.5397], ["N", 0.3333, 0.1667, 0.5397], ["N", 0.5, 0.5, 0.5397], ["N", 0.6667, 0.8333, 0.5397], ["N", 0.5, 0.0, 0.5397], ["N", 0.6667, 0.3333, 0.5397], ["N", 0.8333, 0.6667, 0.5397], ["N", 0.8333, 0.1667, 0.5397], ["Ga", 0.0, 0.5, 0.4971], ["Ga", 0.1667, 0.8333, 0.4971], ["Ga", 0.0, 0.0, 0.4971], ["Ga", 0.1667, 0.3333, 0.4971], ["Ga", 0.3333, 0.6667, 0.4971], ["Ga", 0.3333, 0.1667, 0.4971], ["Ga", 0.5, 0.5, 0.4971], ["Ga", 0.6667, 0.8333, 0.4971], ["Ga", 0.5, 0.0, 0.4971], ["Ga", 0.6667, 0.3333, 0.4971], ["Ga", 0.8333, 0.6667, 0.4971], ["Ga", 0.8333, 0.1667, 0.4971], ["N", 0.1667, 0.6667, 0.4832], ["N", 0.3333, 1.0, 0.4832], ["N", 0.1667, 0.1667, 0.4832], ["N", 0.3333, 0.5, 0.4832], ["N", 0.5, 0.8333, 0.4832], ["N", 0.5, 0.3333, 0.4832], ["N", 0.6667, 0.6667, 0.4832], ["N", 0.8333, 1.0, 0.4832], ["N", 0.6667, 0.1667, 0.4832], ["N", 0.8333, 0.5, 0.4832], ["N", 0.0, 0.8333, 0.4832], ["N", 1.0, 0.3333, 0.4832], ["Ga", 0.1667, 0.6667, 0.4407], ["Ga", 0.3333, 1.0, 0.4407], ["Ga", 0.1667, 0.1667, 0.4407], ["Ga", 0.3333, 0.5, 0.4407], ["Ga", 0.5, 0.8333, 0.4407], ["Ga", 0.5, 0.3333, 0.4407], ["Ga", 0.6667, 0.6667, 0.4407], ["Ga", 0.8333, 1.0, 0.4407], ["Ga", 0.6667, 0.1667, 0.4407], ["Ga", 0.8333, 0.5, 0.4407], ["Ga", 0.0, 0.8333, 0.4407], ["Ga", 1.0, 0.3333, 0.4407], ["N", 0.0, 0.5, 0.4267], ["N", 0.1667, 0.8333, 0.4267], ["N", 0.0, 0.0, 0.4267], ["N", 0.1667, 0.3333, 0.4267], ["N", 0.3333, 0.6667, 0.4267], ["N", 0.3333, 0.1667, 0.4267], ["N", 0.5, 0.5, 0.4267], ["N", 0.6667, 0.8333, 0.4267], ["N", 0.5, 0.0, 0.4267], ["N", 0.6667, 0.3333, 0.4267], ["N", 0.8333, 0.6667, 0.4267], ["N", 0.8333, 0.1667, 0.4267], ["Ga", 0.0, 0.5, 0.3842], ["Ga", 0.1667, 0.8333, 0.3842], ["Ga", 0.0, 0.0, 0.3842], ["Ga", 0.1667, 0.3333, 0.3842], ["Ga", 0.3333, 0.6667, 0.3842], ["Ga", 0.3333, 0.1667, 0.3842], ["Ga", 0.5, 0.5, 0.3842], ["Ga", 0.6667, 0.8333, 0.3842], ["Ga", 0.5, 0.0, 0.3842], ["Ga", 0.6667, 0.3333, 0.3842], ["Ga", 0.8333, 0.6667, 0.3842], ["Ga", 0.8333, 0.1667, 0.3842], ["N", 0.1667, 0.6667, 0.3703], ["N", 0.3333, 1.0, 0.3703], ["N", 0.1667, 0.1667, 0.3703], ["N", 0.3333, 0.5, 0.3703], ["N", 0.5, 0.8333, 0.3703], ["N", 0.5, 0.3333, 0.3703], ["N", 0.6667, 0.6667, 0.3703], ["N", 0.8333, 1.0, 0.3703], ["N", 0.6667, 0.1667, 0.3703], ["N", 0.8333, 0.5, 0.3703], ["N", 0.0, 0.8333, 0.3703], ["N", 1.0, 0.3333, 0.3703], ["H", 0.3333, 1.0, 0.3481], ["H", 0.1667, 0.1667, 0.3481], ["H", 0.3333, 0.5, 0.3481], ["H", 0.5, 0.8333, 0.3481], ["H", 0.6667, 0.6667, 0.3481], ["H", 0.6667, 0.1667, 0.3481], ["H", 0.8333, 0.5, 0.3481], ["H", 0.0, 0.8333, 0.3481], ["H", 1.0, 0.3333, 0.3481], ["Ga", 0.007, 0.496, 0.998], ["Ga", 0.1611, 0.8297, 0.9998], ["Ga", 0.0051, 0.0017, 0.0046], ["Ga", 0.1674, 0.3271, 0.0024], ["Ga", 0.3323, 0.6657, 0.0088], ["Ga", 0.331, 0.1652, 0.0011], ["Ga", 0.501, 0.5059, 0.9978], ["Ga", 0.6705, 0.8356, 0.9982], ["Ga", 0.4966, 0.9971, 0.0014], ["Ga", 0.6645, 0.3298, 0.9972], ["Ga", 0.8331, 0.6689, 0.9978], ["Ga", 0.8393, 0.1681, 0.0012], ["N", 0.1654, 0.6657, 0.0147], ["N", 0.3296, 0.9971, 0.014], ["N", 0.1708, 0.1668, 0.0175], ["N", 0.3333, 0.4987, 0.0144], ["N", 0.5024, 0.8317, 0.0143], ["N", 0.5003, 0.3363, 0.0123], ["N", 0.6674, 0.6683, 0.013], ["N", 0.8333, 0.9985, 0.0146], ["N", 0.6668, 0.1651, 0.0134], ["N", 0.836, 0.4987, 0.0107], ["N", 0.9975, 0.8293, 0.0149], ["N", 0.0044, 0.3342, 0.015], ["Ga", 0.1641, 0.6663, 0.0574], ["Ga", 0.3323, 0.9997, 0.0565], ["Ga", 0.1676, 0.1667, 0.0584], ["Ga", 0.3339, 0.4977, 0.0574], ["Ga", 0.5028, 0.8351, 0.0574], ["Ga", 0.5006, 0.3341, 0.0555], ["Ga", 0.6673, 0.6671, 0.0556], ["Ga", 0.8328, 0.9996, 0.0568], ["Ga", 0.6672, 0.1676, 0.0561], ["Ga", 0.8334, 0.4998, 0.0548], ["Ga", 0.9992, 0.8318, 0.0568], ["Ga", 0.0005, 0.3339, 0.0569], ["N", 0.0, 0.5, 0.0704], ["N", 0.1667, 0.8333, 0.0704], ["N", 0.0, 0.0, 0.0704], ["N", 0.1667, 0.3333, 0.0704], ["N", 0.3333, 0.6667, 0.0704], ["N", 0.3333, 0.1667, 0.0704], ["N", 0.5, 0.5, 0.0704], ["N", 0.6667, 0.8333, 0.0704], ["N", 0.5, 0.0, 0.0704], ["N", 0.6667, 0.3333, 0.0704], ["N", 0.8333, 0.6667, 0.0704], ["N", 0.8333, 0.1667, 0.0704], ["Ga", 0.0, 0.5, 0.1129], ["Ga", 0.1667, 0.8333, 0.1129], ["Ga", 0.0, 0.0, 0.1129], ["Ga", 0.1667, 0.3333, 0.1129], ["Ga", 0.3333, 0.6667, 0.1129], ["Ga", 0.3333, 0.1667, 0.1129], ["Ga", 0.5, 0.5, 0.1129], ["Ga", 0.6667, 0.8333, 0.1129], ["Ga", 0.5, 0.0, 0.1129], ["Ga", 0.6667, 0.3333, 0.1129], ["Ga", 0.8333, 0.6667, 0.1129], ["Ga", 0.8333, 0.1667, 0.1129], ["N", 0.1667, 0.6667, 0.1269], ["N", 0.3333, 1.0, 0.1269], ["N", 0.1667, 0.1667, 0.1269], ["N", 0.3333, 0.5, 0.1269], ["N", 0.5, 0.8333, 0.1269], ["N", 0.5, 0.3333, 0.1269], ["N", 0.6667, 0.6667, 0.1269], ["N", 0.8333, 1.0, 0.1269], ["N", 0.6667, 0.1667, 0.1269], ["N", 0.8333, 0.5, 0.1269], ["N", 0.0, 0.8333, 0.1269], ["N", 1.0, 0.3333, 0.1269], ["Ga", 0.1667, 0.6667, 0.1694], ["Ga", 0.3333, 1.0, 0.1694], ["Ga", 0.1667, 0.1667, 0.1694], ["Ga", 0.3333, 0.5, 0.1694], ["Ga", 0.5, 0.8333, 0.1694], ["Ga", 0.5, 0.3333, 0.1694], ["Ga", 0.6667, 0.6667, 0.1694], ["Ga", 0.8333, 1.0, 0.1694], ["Ga", 0.6667, 0.1667, 0.1694], ["Ga", 0.8333, 0.5, 0.1694], ["Ga", 0.0, 0.8333, 0.1694], ["Ga", 1.0, 0.3333, 0.1694], ["N", 0.0, 0.5, 0.1833], ["N", 0.1667, 0.8333, 0.1833], ["N", 0.0, 0.0, 0.1833], ["N", 0.1667, 0.3333, 0.1833], ["N", 0.3333, 0.6667, 0.1833], ["N", 0.3333, 0.1667, 0.1833], ["N", 0.5, 0.5, 0.1833], ["N", 0.6667, 0.8333, 0.1833], ["N", 0.5, 0.0, 0.1833], ["N", 0.6667, 0.3333, 0.1833], ["N", 0.8333, 0.6667, 0.1833], ["N", 0.8333, 0.1667, 0.1833], ["Ga", 0.0, 0.5, 0.2259], ["Ga", 0.1667, 0.8333, 0.2259], ["Ga", 0.0, 0.0, 0.2259], ["Ga", 0.1667, 0.3333, 0.2259], ["Ga", 0.3333, 0.6667, 0.2259], ["Ga", 0.3333, 0.1667, 0.2259], ["Ga", 0.5, 0.5, 0.2259], ["Ga", 0.6667, 0.8333, 0.2259], ["Ga", 0.5, 0.0, 0.2259], ["Ga", 0.6667, 0.3333, 0.2259], ["Ga", 0.8333, 0.6667, 0.2259], ["Ga", 0.8333, 0.1667, 0.2259], ["N", 0.1667, 0.6667, 0.2398], ["N", 0.3333, 1.0, 0.2398], ["N", 0.1667, 0.1667, 0.2398], ["N", 0.3333, 0.5, 0.2398], ["N", 0.5, 0.8333, 0.2398], ["N", 0.5, 0.3333, 0.2398], ["N", 0.6667, 0.6667, 0.2398], ["N", 0.8333, 1.0, 0.2398], ["N", 0.6667, 0.1667, 0.2398], ["N", 0.8333, 0.5, 0.2398], ["N", 0.0, 0.8333, 0.2398], ["N", 1.0, 0.3333, 0.2398], ["H", 0.3333, 1.0, 0.262], ["H", 0.1667, 0.1667, 0.262], ["H", 0.3333, 0.5, 0.262], ["H", 0.5, 0.8333, 0.262], ["H", 0.6667, 0.6667, 0.262], ["H", 0.6667, 0.1667, 0.262], ["H", 0.8333, 0.5, 0.262], ["H", 0.0, 0.8333, 0.262], ["H", 1.0, 0.3333, 0.262], ["O", 0.1808, 0.2909, 0.9638], ["La", 0.6545, 0.1858, 0.6859], ["O", 0.8139, 0.7135, 0.7842], ["O", 0.5955, 0.5128, 0.7948], ["O", 0.0544, 0.4953, 0.8158], ["O", 0.8013, 0.4924, 0.784], ["O", 0.6744, 0.8559, 0.9579], ["La", 0.2347, 0.0368, 0.6791], ["B", 0.1255, 0.818, 0.8806], ["O", 0.2743, 0.3925, 0.7841], ["La", 0.96, 0.6112, 0.9311], ["La", 0.3511, 0.869, 0.7458], ["La", 0.6546, 0.9626, 0.7973], ["O", 0.3831, 0.1411, 0.8991], ["O", 0.183, 0.8759, 0.8538], ["O", 0.5015, 0.9223, 0.8359], ["O", 0.4225, 0.3698, 0.7383], ["O", 0.5347, 0.0308, 0.6495], ["O", 0.4518, 0.3183, 0.6899], ["O", 0.6196, 0.3351, 0.6514], ["O", 0.037, 0.8572, 0.8941], ["B", 0.1852, 0.4023, 0.7643], ["O", 0.4168, 0.9973, 0.7043], ["La", 0.4638, 0.8238, 0.6742], ["O", 0.2991, 0.1536, 0.9605], ["O", 0.8641, 0.379, 0.9086], ["O", 0.7315, 0.8908, 0.7493], ["La", 0.4861, 0.3551, 0.9298], ["La", 0.9415, 0.8347, 0.8278], ["O", 0.7223, 0.5885, 0.7281], ["La", 0.6853, 0.6676, 0.6785], ["O", 0.0131, 0.3548, 0.6898], ["La", 0.6743, 0.1187, 0.9341], ["O", 0.14, 0.7982, 0.9605], ["O", 0.609, 0.0157, 0.7502], ["O", 0.3196, 0.2097, 0.8356], ["O", 0.6859, 0.4352, 0.8963], ["La", 0.4952, 0.7174, 0.9257], ["La", 0.0665, 0.2831, 0.8203], ["B", 0.6839, 0.9686, 0.7342], ["B", 0.1903, 0.9204, 0.7865], ["O", 0.3167, 0.6258, 0.6518], ["O", 0.8522, 0.2112, 0.6508], ["O", 0.4764, 0.9708, 0.9622], ["O", 0.1836, 0.8246, 0.6528], ["O", 0.4834, 0.6574, 0.7073], ["O", 0.1528, 0.7808, 0.7904], ["La", 0.4552, 0.0956, 0.8534], ["La", 0.2826, 0.7124, 0.8262], ["O", 0.1076, 0.3137, 0.6479], ["O", 0.7078, 0.8168, 0.8318], ["La", 0.9351, 0.8355, 0.7432], ["O", 0.8097, 0.6074, 0.8437], ["O", 0.1104, 0.745, 0.7286], ["O", 0.1648, 0.7373, 0.8962], ["La", 0.0389, 0.3122, 0.927], ["La", 0.8792, 0.9011, 0.9302], ["B", 0.7378, 0.4735, 0.7263], ["La", 0.4954, 0.6098, 0.7559], ["O", 0.6836, 0.2293, 0.8772], ["O", 0.3973, 0.4848, 0.8944], ["O", 0.8647, 0.1843, 0.962], ["O", 0.3293, 0.0138, 0.7803], ["La", 0.3086, 0.9477, 0.9303], ["O", 0.3658, 0.2124, 0.6459], ["O", 0.8227, 0.1741, 0.8242], ["La", 0.6058, 0.6012, 0.8551], ["O", 0.5194, 0.9226, 0.9044], ["O", 0.6764, 0.7667, 0.8949], ["O", 0.8389, 0.6921, 0.9578], ["O", 0.0435, 0.3277, 0.7691], ["O", 0.1376, 0.1501, 0.9231], ["La", 0.4136, 0.2663, 0.7902], ["O", 0.4249, 0.7554, 0.7829], ["O", 0.0533, 0.0092, 0.6477], ["O", 0.0502, 0.4986, 0.9589], ["B", 0.736, 0.5709, 0.788], ["O", 0.1443, 0.1651, 0.7019], ["La", 0.9307, 0.0673, 0.6786], ["O", 0.4947, 0.4665, 0.6494], ["B", 0.4939, 0.3443, 0.7182], ["O", 0.4902, 0.5321, 0.9584], ["O", 0.2371, 0.5053, 0.7431], ["O", 0.3457, 0.5552, 0.8495], ["B", 0.7433, 0.3509, 0.8939], ["O", 0.9039, 0.8481, 0.6972], ["B", 0.2998, 0.4633, 0.8727], ["La", 0.7306, 0.9923, 0.8665], ["O", 0.6715, 0.8382, 0.6519], ["O", 0.8551, 0.0871, 0.9074], ["B", 0.4891, 0.3354, 0.6569], ["O", 0.6155, 0.339, 0.7254], ["O", 0.6361, 0.3042, 0.9575], ["O", 0.8487, 0.6453, 0.6506], ["O", 0.0451, 0.0299, 0.9658], ["B", 0.9943, 0.342, 0.6589], ["La", 0.8052, 0.3916, 0.8305], ["La", 0.0175, 0.5341, 0.7619], ["O", 0.7044, 0.9995, 0.7051], ["B", 0.1659, 0.1555, 0.9538], ["O", 0.8585, 0.4745, 0.7213], ["La", 0.2552, 0.4094, 0.6908], ["La", 0.1722, 0.1247, 0.8753], ["O", 0.9775, 0.0512, 0.8464], ["La", 0.0147, 0.6329, 0.6792], ["O", 0.9943, 0.4636, 0.6467], ["O", 0.5809, 0.2421, 0.8169], ["O", 0.0936, 0.963, 0.7862], ["O", 0.1648, 0.3511, 0.8738]]}, "structure_after_r2scan": {"lattice_angstrom": [[9.567, 5.524, 0.0], [-9.567, 5.524, 0.0], [0.0, 0.0, 45.99]], "sites_fractional": [["Ga", 0.9981, 0.4946, 0.6076], ["Ga", 0.1682, 0.8317, 0.6118], ["Ga", 0.0064, 0.9992, 0.6093], ["Ga", 0.1599, 0.3289, 0.609], ["Ga", 0.3256, 0.656, 0.6118], ["Ga", 0.3352, 0.171, 0.6065], ["Ga", 0.4974, 0.4964, 0.6092], ["Ga", 0.6674, 0.8347, 0.6113], ["Ga", 0.5033, 0.005, 0.6101], ["Ga", 0.6625, 0.3344, 0.6106], ["Ga", 0.8364, 0.664, 0.6105], ["Ga", 0.8337, 0.1717, 0.61], ["N", 0.1657, 0.6648, 0.5964], ["N", 0.3333, 0.9999, 0.5966], ["N", 0.1675, 0.1683, 0.5946], ["N", 0.3307, 0.4951, 0.5962], ["N", 0.4964, 0.8305, 0.5979], ["N", 0.5027, 0.3361, 0.5939], ["N", 0.6674, 0.6665, 0.5974], ["N", 0.8354, 0.0023, 0.5976], ["N", 0.6679, 0.171, 0.596], ["N", 0.8308, 0.4962, 0.596], ["N", 0.0017, 0.8298, 0.596], ["N", 0.9978, 0.3307, 0.5937], ["Ga", 0.1671, 0.6671, 0.554], ["Ga", 0.333, 0.9991, 0.5539], ["Ga", 0.1665, 0.1673, 0.553], ["Ga", 0.3328, 0.4995, 0.5538], ["Ga", 0.4991, 0.8325, 0.5547], ["Ga", 0.5012, 0.3342, 0.5526], ["Ga", 0.6671, 0.6669, 0.5544], ["Ga", 0.8337, 0.0006, 0.5544], ["Ga", 0.6671, 0.1679, 0.5538], ["Ga", 0.8324, 0.4992, 0.5537], ["Ga", 0.0005, 0.8325, 0.5539], ["Ga", 0.9996, 0.3327, 0.5526], ["N", 0.0, 0.5, 0.5397], ["N", 0.1667, 0.8333, 0.5397], ["N", 0.0, 0.0, 0.5397], ["N", 0.1667, 0.3333, 0.5397], ["N", 0.3333, 0.6667, 0.5397], ["N", 0.3333, 0.1667, 0.5397], ["N", 0.5, 0.5, 0.5397], ["N", 0.6667, 0.8333, 0.5397], ["N", 0.5, 0.0, 0.5397], ["N", 0.6667, 0.3333, 0.5397], ["N", 0.8333, 0.6667, 0.5397], ["N", 0.8333, 0.1667, 0.5397], ["Ga", 0.0, 0.5, 0.4971], ["Ga", 0.1667, 0.8333, 0.4971], ["Ga", 0.0, 0.0, 0.4971], ["Ga", 0.1667, 0.3333, 0.4971], ["Ga", 0.3333, 0.6667, 0.4971], ["Ga", 0.3333, 0.1667, 0.4971], ["Ga", 0.5, 0.5, 0.4971], ["Ga", 0.6667, 0.8333, 0.4971], ["Ga", 0.5, 0.0, 0.4971], ["Ga", 0.6667, 0.3333, 0.4971], ["Ga", 0.8333, 0.6667, 0.4971], ["Ga", 0.8333, 0.1667, 0.4971], ["N", 0.1667, 0.6667, 0.4832], ["N", 0.3333, 1.0, 0.4832], ["N", 0.1667, 0.1667, 0.4832], ["N", 0.3333, 0.5, 0.4832], ["N", 0.5, 0.8333, 0.4832], ["N", 0.5, 0.3333, 0.4832], ["N", 0.6667, 0.6667, 0.4832], ["N", 0.8333, 1.0, 0.4832], ["N", 0.6667, 0.1667, 0.4832], ["N", 0.8333, 0.5, 0.4832], ["N", 0.0, 0.8333, 0.4832], ["N", 1.0, 0.3333, 0.4832], ["Ga", 0.1667, 0.6667, 0.4407], ["Ga", 0.3333, 1.0, 0.4407], ["Ga", 0.1667, 0.1667, 0.4407], ["Ga", 0.3333, 0.5, 0.4407], ["Ga", 0.5, 0.8333, 0.4407], ["Ga", 0.5, 0.3333, 0.4407], ["Ga", 0.6667, 0.6667, 0.4407], ["Ga", 0.8333, 1.0, 0.4407], ["Ga", 0.6667, 0.1667, 0.4407], ["Ga", 0.8333, 0.5, 0.4407], ["Ga", 0.0, 0.8333, 0.4407], ["Ga", 1.0, 0.3333, 0.4407], ["N", 0.0, 0.5, 0.4267], ["N", 0.1667, 0.8333, 0.4267], ["N", 0.0, 0.0, 0.4267], ["N", 0.1667, 0.3333, 0.4267], ["N", 0.3333, 0.6667, 0.4267], ["N", 0.3333, 0.1667, 0.4267], ["N", 0.5, 0.5, 0.4267], ["N", 0.6667, 0.8333, 0.4267], ["N", 0.5, 0.0, 0.4267], ["N", 0.6667, 0.3333, 0.4267], ["N", 0.8333, 0.6667, 0.4267], ["N", 0.8333, 0.1667, 0.4267], ["Ga", 0.0, 0.5, 0.3842], ["Ga", 0.1667, 0.8333, 0.3842], ["Ga", 0.0, 0.0, 0.3842], ["Ga", 0.1667, 0.3333, 0.3842], ["Ga", 0.3333, 0.6667, 0.3842], ["Ga", 0.3333, 0.1667, 0.3842], ["Ga", 0.5, 0.5, 0.3842], ["Ga", 0.6667, 0.8333, 0.3842], ["Ga", 0.5, 0.0, 0.3842], ["Ga", 0.6667, 0.3333, 0.3842], ["Ga", 0.8333, 0.6667, 0.3842], ["Ga", 0.8333, 0.1667, 0.3842], ["N", 0.1667, 0.6667, 0.3703], ["N", 0.3333, 1.0, 0.3703], ["N", 0.1667, 0.1667, 0.3703], ["N", 0.3333, 0.5, 0.3703], ["N", 0.5, 0.8333, 0.3703], ["N", 0.5, 0.3333, 0.3703], ["N", 0.6667, 0.6667, 0.3703], ["N", 0.8333, 1.0, 0.3703], ["N", 0.6667, 0.1667, 0.3703], ["N", 0.8333, 0.5, 0.3703], ["N", 0.0, 0.8333, 0.3703], ["N", 1.0, 0.3333, 0.3703], ["H", 0.3333, 1.0, 0.3481], ["H", 0.1667, 0.1667, 0.3481], ["H", 0.3333, 0.5, 0.3481], ["H", 0.5, 0.8333, 0.3481], ["H", 0.6667, 0.6667, 0.3481], ["H", 0.6667, 0.1667, 0.3481], ["H", 0.8333, 0.5, 0.3481], ["H", 0.0, 0.8333, 0.3481], ["H", 1.0, 0.3333, 0.3481], ["Ga", 0.0056, 0.4973, 0.9979], ["Ga", 0.1613, 0.8314, 0.9994], ["Ga", 0.005, 0.0036, 0.0043], ["Ga", 0.1671, 0.3291, 0.0023], ["Ga", 0.332, 0.6671, 0.0082], ["Ga", 0.331, 0.1672, 0.001], ["Ga", 0.5008, 0.5086, 0.9977], ["Ga", 0.671, 0.8377, 0.998], ["Ga", 0.4962, 0.9981, 0.0008], ["Ga", 0.6634, 0.3313, 0.9969], ["Ga", 0.833, 0.6708, 0.9975], ["Ga", 0.8387, 0.1696, 0.0008], ["N", 0.1651, 0.667, 0.0145], ["N", 0.3299, 0.9989, 0.0139], ["N", 0.1708, 0.1684, 0.0174], ["N", 0.333, 0.5002, 0.0145], ["N", 0.5025, 0.8333, 0.0142], ["N", 0.5, 0.3384, 0.0124], ["N", 0.6677, 0.6703, 0.013], ["N", 0.8339, 0.0006, 0.0145], ["N", 0.6662, 0.1664, 0.0132], ["N", 0.8351, 0.5001, 0.0108], ["N", 0.9979, 0.8313, 0.0147], ["N", 0.0039, 0.3354, 0.015], ["Ga", 0.164, 0.6665, 0.0571], ["Ga", 0.3322, 0.9999, 0.0562], ["Ga", 0.1676, 0.1669, 0.0582], ["Ga", 0.3338, 0.4981, 0.0572], ["Ga", 0.5028, 0.8353, 0.0571], ["Ga", 0.5005, 0.3344, 0.0553], ["Ga", 0.6674, 0.6674, 0.0554], ["Ga", 0.8328, 0.0, 0.0566], ["Ga", 0.6669, 0.1677, 0.0558], ["Ga", 0.8332, 0.5, 0.0546], ["Ga", 0.9991, 0.832, 0.0565], ["Ga", 0.0004, 0.334, 0.0567], ["N", 0.0, 0.5, 0.0704], ["N", 0.1667, 0.8333, 0.0704], ["N", 0.0, 0.0, 0.0704], ["N", 0.1667, 0.3333, 0.0704], ["N", 0.3333, 0.6667, 0.0704], ["N", 0.3333, 0.1667, 0.0704], ["N", 0.5, 0.5, 0.0704], ["N", 0.6667, 0.8333, 0.0704], ["N", 0.5, 0.0, 0.0704], ["N", 0.6667, 0.3333, 0.0704], ["N", 0.8333, 0.6667, 0.0704], ["N", 0.8333, 0.1667, 0.0704], ["Ga", 0.0, 0.5, 0.1129], ["Ga", 0.1667, 0.8333, 0.1129], ["Ga", 0.0, 0.0, 0.1129], ["Ga", 0.1667, 0.3333, 0.1129], ["Ga", 0.3333, 0.6667, 0.1129], ["Ga", 0.3333, 0.1667, 0.1129], ["Ga", 0.5, 0.5, 0.1129], ["Ga", 0.6667, 0.8333, 0.1129], ["Ga", 0.5, 0.0, 0.1129], ["Ga", 0.6667, 0.3333, 0.1129], ["Ga", 0.8333, 0.6667, 0.1129], ["Ga", 0.8333, 0.1667, 0.1129], ["N", 0.1667, 0.6667, 0.1269], ["N", 0.3333, 1.0, 0.1269], ["N", 0.1667, 0.1667, 0.1269], ["N", 0.3333, 0.5, 0.1269], ["N", 0.5, 0.8333, 0.1269], ["N", 0.5, 0.3333, 0.1269], ["N", 0.6667, 0.6667, 0.1269], ["N", 0.8333, 1.0, 0.1269], ["N", 0.6667, 0.1667, 0.1269], ["N", 0.8333, 0.5, 0.1269], ["N", 0.0, 0.8333, 0.1269], ["N", 1.0, 0.3333, 0.1269], ["Ga", 0.1667, 0.6667, 0.1694], ["Ga", 0.3333, 1.0, 0.1694], ["Ga", 0.1667, 0.1667, 0.1694], ["Ga", 0.3333, 0.5, 0.1694], ["Ga", 0.5, 0.8333, 0.1694], ["Ga", 0.5, 0.3333, 0.1694], ["Ga", 0.6667, 0.6667, 0.1694], ["Ga", 0.8333, 1.0, 0.1694], ["Ga", 0.6667, 0.1667, 0.1694], ["Ga", 0.8333, 0.5, 0.1694], ["Ga", 0.0, 0.8333, 0.1694], ["Ga", 1.0, 0.3333, 0.1694], ["N", 0.0, 0.5, 0.1833], ["N", 0.1667, 0.8333, 0.1833], ["N", 0.0, 0.0, 0.1833], ["N", 0.1667, 0.3333, 0.1833], ["N", 0.3333, 0.6667, 0.1833], ["N", 0.3333, 0.1667, 0.1833], ["N", 0.5, 0.5, 0.1833], ["N", 0.6667, 0.8333, 0.1833], ["N", 0.5, 0.0, 0.1833], ["N", 0.6667, 0.3333, 0.1833], ["N", 0.8333, 0.6667, 0.1833], ["N", 0.8333, 0.1667, 0.1833], ["Ga", 0.0, 0.5, 0.2259], ["Ga", 0.1667, 0.8333, 0.2259], ["Ga", 0.0, 0.0, 0.2259], ["Ga", 0.1667, 0.3333, 0.2259], ["Ga", 0.3333, 0.6667, 0.2259], ["Ga", 0.3333, 0.1667, 0.2259], ["Ga", 0.5, 0.5, 0.2259], ["Ga", 0.6667, 0.8333, 0.2259], ["Ga", 0.5, 0.0, 0.2259], ["Ga", 0.6667, 0.3333, 0.2259], ["Ga", 0.8333, 0.6667, 0.2259], ["Ga", 0.8333, 0.1667, 0.2259], ["N", 0.1667, 0.6667, 0.2398], ["N", 0.3333, 1.0, 0.2398], ["N", 0.1667, 0.1667, 0.2398], ["N", 0.3333, 0.5, 0.2398], ["N", 0.5, 0.8333, 0.2398], ["N", 0.5, 0.3333, 0.2398], ["N", 0.6667, 0.6667, 0.2398], ["N", 0.8333, 1.0, 0.2398], ["N", 0.6667, 0.1667, 0.2398], ["N", 0.8333, 0.5, 0.2398], ["N", 0.0, 0.8333, 0.2398], ["N", 1.0, 0.3333, 0.2398], ["H", 0.3333, 1.0, 0.262], ["H", 0.1667, 0.1667, 0.262], ["H", 0.3333, 0.5, 0.262], ["H", 0.5, 0.8333, 0.262], ["H", 0.6667, 0.6667, 0.262], ["H", 0.6667, 0.1667, 0.262], ["H", 0.8333, 0.5, 0.262], ["H", 0.0, 0.8333, 0.262], ["H", 1.0, 0.3333, 0.262], ["O", 0.1804, 0.2955, 0.9637], ["La", 0.6509, 0.1863, 0.6865], ["O", 0.81, 0.7176, 0.7843], ["O", 0.5939, 0.5135, 0.7943], ["O", 0.0542, 0.4999, 0.8151], ["O", 0.8027, 0.4991, 0.7831], ["O", 0.6775, 0.8608, 0.9579], ["La", 0.2308, 0.0342, 0.6794], ["B", 0.1232, 0.8219, 0.8801], ["O", 0.2707, 0.3909, 0.7839], ["La", 0.9572, 0.6137, 0.9305], ["La", 0.353, 0.8736, 0.7456], ["La", 0.6535, 0.9681, 0.7969], ["O", 0.3825, 0.1457, 0.8991], ["O", 0.1816, 0.8785, 0.8533], ["O", 0.499, 0.9264, 0.8349], ["O", 0.4175, 0.371, 0.7374], ["O", 0.5361, 0.0304, 0.6494], ["O", 0.4506, 0.3136, 0.6898], ["O", 0.6183, 0.3327, 0.6511], ["O", 0.0357, 0.8629, 0.8935], ["B", 0.1829, 0.4012, 0.7638], ["O", 0.418, 0.0027, 0.7038], ["La", 0.4626, 0.8234, 0.6743], ["O", 0.2983, 0.157, 0.9606], ["O", 0.8646, 0.3842, 0.9081], ["O", 0.7367, 0.8985, 0.7486], ["La", 0.4817, 0.3584, 0.9299], ["La", 0.9413, 0.8385, 0.8276], ["O", 0.7155, 0.5901, 0.7285], ["La", 0.6848, 0.6685, 0.6788], ["O", 0.0097, 0.3477, 0.69], ["La", 0.6729, 0.1242, 0.9334], ["O", 0.1407, 0.802, 0.9602], ["O", 0.6122, 0.0217, 0.7495], ["O", 0.3235, 0.2182, 0.8361], ["O", 0.6878, 0.4452, 0.8976], ["La", 0.5, 0.7258, 0.9255], ["La", 0.0665, 0.2892, 0.8201], ["B", 0.687, 0.9742, 0.7338], ["B", 0.1899, 0.9241, 0.7856], ["O", 0.3168, 0.6272, 0.6515], ["O", 0.8518, 0.2118, 0.6504], ["O", 0.4749, 0.9713, 0.9616], ["O", 0.184, 0.8258, 0.6521], ["O", 0.4844, 0.6609, 0.7072], ["O", 0.1529, 0.7847, 0.789], ["La", 0.4564, 0.1004, 0.8531], ["La", 0.2821, 0.7168, 0.8257], ["O", 0.1082, 0.3147, 0.6479], ["O", 0.7082, 0.8195, 0.832], ["La", 0.9312, 0.8403, 0.7437], ["O", 0.8073, 0.6096, 0.8435], ["O", 0.1191, 0.7424, 0.7268], ["O", 0.1601, 0.7398, 0.8959], ["La", 0.0372, 0.314, 0.9266], ["La", 0.8803, 0.9058, 0.9295], ["B", 0.7339, 0.4768, 0.7267], ["La", 0.4947, 0.6112, 0.7558], ["O", 0.6823, 0.2409, 0.8767], ["O", 0.3963, 0.4896, 0.8947], ["O", 0.8614, 0.1874, 0.9617], ["O", 0.3285, 0.0186, 0.7792], ["La", 0.3073, 0.9511, 0.9296], ["O", 0.364, 0.2098, 0.6458], ["O", 0.8221, 0.1782, 0.8234], ["La", 0.6056, 0.6042, 0.8553], ["O", 0.5198, 0.9304, 0.9035], ["O", 0.679, 0.7733, 0.895], ["O", 0.8384, 0.6947, 0.9577], ["O", 0.0409, 0.3281, 0.7682], ["O", 0.1408, 0.1562, 0.9231], ["La", 0.4111, 0.2684, 0.79], ["O", 0.4247, 0.7582, 0.7824], ["O", 0.0498, 0.0099, 0.6475], ["O", 0.0428, 0.4982, 0.9587], ["B", 0.7347, 0.5746, 0.7878], ["O", 0.1428, 0.1628, 0.7021], ["La", 0.9302, 0.07, 0.6791], ["O", 0.4938, 0.4646, 0.6496], ["B", 0.4909, 0.3434, 0.7182], ["O", 0.4881, 0.5365, 0.9586], ["O", 0.2364, 0.5025, 0.7422], ["O", 0.3461, 0.5616, 0.8498], ["B", 0.7435, 0.3598, 0.8941], ["O", 0.9083, 0.8454, 0.6971], ["B", 0.2998, 0.4702, 0.8729], ["La", 0.7328, 0.9963, 0.8657], ["O", 0.67, 0.8364, 0.6516], ["O", 0.8571, 0.093, 0.907], ["B", 0.4874, 0.3326, 0.657], ["O", 0.6133, 0.3411, 0.7261], ["O", 0.6316, 0.306, 0.9574], ["O", 0.8454, 0.6447, 0.6502], ["O", 0.0438, 0.0348, 0.9656], ["B", 0.994, 0.3417, 0.6591], ["La", 0.8034, 0.3949, 0.8296], ["La", 0.0177, 0.5362, 0.761], ["O", 0.7046, 0.0023, 0.7044], ["B", 0.1657, 0.16, 0.9538], ["O", 0.8559, 0.4814, 0.7207], ["La", 0.2543, 0.4071, 0.6916], ["La", 0.1726, 0.1323, 0.875], ["O", 0.979, 0.0564, 0.8458], ["La", 0.0134, 0.6382, 0.6792], ["O", 0.9956, 0.4653, 0.6473], ["O", 0.5798, 0.244, 0.8161], ["O", 0.093, 0.9667, 0.7858], ["O", 0.1641, 0.3588, 0.8741]]}, "definitions": "The barrier for holes is the channel's valence edge less the insulator's, and that for electrons is the insulator's conduction edge less the channel's. By our own rule, the glass's valence edge passes over one filled level for every 20 anions, which in oxides usually puts it 0.2 to 0.7 eV under the highest, and with nitrogen can put it further. Its conduction edge passes over up to as many empty levels that are spread over fewer than ten atoms.", "run_times": ["r²SCAN and HSE06 on the channel's crystal (4 atoms): 11 s on 16 vCPUs (Intel Xeon).", "melt, quench and vibrations of the glass with PET-MAD, 6 runs (100 atoms): 1,218 to 2,133 s each on 4 vCPUs (AMD EPYC, Intel Xeon).", "r²SCAN relaxation of the glass in the DFT code, 6 runs (100 atoms): 133 to 934 s each on 16 vCPUs (AMD EPYC, Intel Xeon).", "levels of the glass in the DFT code, once with HSE06 and twice with dielectric-dependent PBE0, 6 runs (100 atoms): 219 to 405 s each on 16 vCPUs (AMD EPYC, Intel Xeon).", "melt and quench of the insulator on the channel with PET-MAD, 10 runs (277 atoms): 961 to 1,580 s each on 16 vCPUs (AMD EPYC, Intel Xeon).", "r²SCAN relaxation of the stack in the DFT code, 10 runs (367 atoms): 563 to 1,688 s each on 16 vCPUs (Intel Xeon)."]}